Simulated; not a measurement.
{"title": "Diffusion of Li through β-W, as an interstitial", "series": ["Guests in β-W, between the sites", "Li in elemental metals, between the sites"], "method": "Plane-wave PAW DFT in our DFT code, in a neutral periodic cell of the ideal crystal, of fixed size, at 0 K, with no zero-point energy or spin–orbit coupling. The learned potential PET-OMat-S 1.0 proposed starting structures, and gives none of the values. r²SCAN relaxed them with quicker settings: a 2×2×2 k-mesh, a smearing of 0.2 eV, coarser grids, larger cores for a host's late metals, and plane waves that fade out around 390 eV. r²SCAN's energies are single points at those structures, on a 5×5×5 mesh (interpolated from a coarser one) with that cutoff at 390 eV and a search for lower electronic and magnetic states, and are extrapolated from a smearing of 0.1 eV to none. PBEsol, RPBE and optB86b-vdW gave single points on the coarse mesh, with spin only where r²SCAN has moments and with those structures stretched to each one's own lattice, and take r²SCAN's correction for the mesh.", "search": "The potential found 5 forms and tried 19 paths between them. r²SCAN then made 8 relaxations, screened the saddles that could matter by single points, and made 3 climbing-image elastic bands, from bent starts. No saddle's vibrations were calculated. The search lets the guest push out a host atom that stays near, but adds no other defect to the ideal crystal. This is diffusion through the perfect lattice, while in a real film grain boundaries are often much faster.", "definitions": "The migration barrier is the highest saddle of the lowest path found on which the guest can travel without end, over the defect's lowest form. The highest saddle over the guest's own element is the solution energy plus the barrier. The guest comes from body-centred cubic Li. A relaxation volume is by how much the defect would swell a free crystal, and directions are on the conventional cell's three axes.", "known_errors": "Against measurements, the main method's activation energies, by the lower of both routes, were 24% off on average (0.28 eV, and at worst 56% too low, for Ni in Zr) for 5 fast diffusers in Ti and Zr. Differences between guests in one host were off by 0.26 eV, which is 26% of their mean size, and 6 of the 6 over 0.3 eV had the right sign. That misses our mark for the values. The barrier wasn't checked apart from the other terms. In tests, a final mesh 1.6 times as dense moved 9 barriers by 0.01 eV on average (0.4% of their size, and 0.03 eV at most), and 21 vacancies' formation energies by 0.03 eV on average (1.4% of their size, and 0.13 eV at most). Cells of twice the size moved 14 barriers by 0.09 eV on average (3.0% of their size, and 0.39 eV at most), and 12 vacancies' formation energies by 0.07 eV on average (2.3% of their size, and 0.29 eV at most). VASP in our DFT code's place moved 7 barriers by 0.01 eV on average (0.3% of their size, and 0.02 eV at most), and 4 vacancies' formation energies by 0.01 eV on average (0.3% of their size, and 0.02 eV at most). The search can miss a lower path or form. Of 53 routes that a test searched again, twice as hard and with other potentials, 4 ended with a saddle or a resting form over 0.1 eV lower, and 2 with one that much higher, by up to 23% of the barrier. ", "host": {"name": "β-W", "structure": "A15 (the β phase)", "space_group": "Pm-3n (223)", "r²SCAN lattice constants, Å": [5.054, 5.054, 5.054], "r²SCAN bulk modulus, GPa": 314, "supercell": "128 sites, at least 14.29 Å from their images"}, "values": {"migration barrier, eV": {"r²SCAN": 0.26, "PBEsol": 0.27, "RPBE": 0.26, "optB86b-vdW": 0.27}, "solution energy, eV": {"r²SCAN": 5.42, "PBEsol": 5.29, "RPBE": 5.24, "optB86b-vdW": 5.2}, "highest saddle over the guest's own element, eV": {"r²SCAN": 5.68, "PBEsol": 5.56, "RPBE": 5.5, "optB86b-vdW": 5.47}, "highest saddle over the guest on a host's site, eV": {"r²SCAN": 3.57, "PBEsol": 3.5, "RPBE": 3.57, "optB86b-vdW": 3.5}, "directions": "That barrier is for travel in all three dimensions.", "agreement": "r²SCAN, PBEsol, RPBE and optB86b-vdW put the migration barrier from 0.26 to 0.27 eV, a spread of 4% of r²SCAN's value."}, "rates": {"about": "Each is log₁₀ of a rate in s⁻¹, as ν exp(−E/kT) with that functional's energy. ν is 5.2 THz, the frequency in a sine-shaped well of the limiting hop's r²SCAN height, length and mass. That leaves out the entropy and the number of equivalent hops, which can add two or more decades, and an error of 0.1 eV is 0.75 decades at 400 °C. Where the barrier is under a few kT, this law doesn't hold.", "one interstitial's passages over the highest saddle": {"100 °C": {"r²SCAN": 9.3, "PBEsol": 9.1, "RPBE": 9.1, "optB86b-vdW": 9.1}, "400 °C": {"r²SCAN": 10.8, "PBEsol": 10.7, "RPBE": 10.7, "optB86b-vdW": 10.7}, "800 °C": {"r²SCAN": 11.5, "PBEsol": 11.4, "RPBE": 11.5, "optB86b-vdW": 11.4}}}, "the lowest form, in r²SCAN": {"form": "The guest lies off the sites, 1.78 Å from the nearest.", "guest's nearest atoms' distances, Å": {"W": [2.12, 2.12, 2.13, 2.27, 2.27]}, "guest's Bader charge, e": 0.74, "guest's Bader volume, Å³": 2.1, "guest's moment, μB": 0.0, "relaxation volume, Å³": 9.5, "atoms around the guest (x y z from it, Å)": "W 1.50 -0.01 1.51; W -0.01 1.50 -1.51; W -1.51 -1.51 0.00; W 1.30 -1.32 -1.31; W -1.32 1.30 1.31; W 1.25 2.50 1.26; W 2.50 1.25 -1.27; W 1.26 -2.52 1.25; W -2.52 1.26 -1.26; W -1.27 -1.26 2.51; W -1.26 -1.27 -2.51"}, "the highest saddle, in r²SCAN": {"on a hop in which": "the guest moves 2.51 Å", "guest's nearest atoms' distances, Å": {"W": [2.01, 2.05, 2.26, 2.29, 2.46, 2.56]}, "guest's Bader charge, e": 0.74, "guest's Bader volume, Å³": 2.1, "guest's moment, μB": 0.0, "relaxation volume, Å³": 10.3, "atoms around the guest (x y z from it, Å)": "W 0.37 -0.94 -1.73; W -1.06 0.52 1.68; W 1.65 0.48 1.47; W 0.34 1.77 -1.41; W 0.33 -2.06 1.30; W -2.18 0.46 -1.26; W -2.15 -2.02 0.01; W 2.81 0.45 -1.26; W 0.32 2.96 1.28; W 2.82 -2.05 0.00"}, "path": {"about": "Energies here are r²SCAN's with the quicker settings, over form A, which is the lowest with the final ones. These hops can be repeated without end, and each round advances the guest by 2.53 Å along [1 0 0] on average.", "forms": {"A": {"energy, eV": 0.0, "form": "The guest lies off the sites, 1.78 Å from the nearest."}}, "hops": [{"from": "A", "to": "A", "in which": "the guest moves 2.51 Å", "top, eV": 0.24}]}, "run_times": ["r²SCAN relaxation of the perfect supercell, in our DFT code (128 atoms): 149 s on 16 vCPUs (AMD EPYC).", "r²SCAN single points at the full cutoff, on the fine mesh with a search for lower electronic states, and on the coarse mesh, in our DFT code (128 atoms): 1,585 s on 16 vCPUs (AMD EPYC).", "single points in PBEsol, RPBE, optB86b-vdW, in our DFT code (128 atoms): 244 s on 8 vCPUs (AMD EPYC).", "relaxations of a reference crystal or molecule in each functional, in our DFT code, 6 runs (1 to 8 atoms): 4 to 27 s each on 8 vCPUs (AMD EPYC, Intel Xeon).", "a search for forms and paths with the learned potential PET-OMat-S 1.0, which only proposes structures (129 atoms): 644 s on 8 vCPUs (AMD EPYC).", "a stretch of the search for the lowest path, which is many r²SCAN relaxations and elastic bands, in our DFT code (129 atoms): 211 s on one H100.", "r²SCAN single points at the full cutoff, on the fine mesh with a search for lower electronic states, and on the coarse mesh, in our DFT code, 2 runs (129 atoms): 45 to 50 s each on one H100.", "single points in PBEsol, RPBE, optB86b-vdW, in our DFT code (129 atoms): 22 s on one H100."]}